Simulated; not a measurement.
{"formula": "RbNaPbF6", "space_group": "P312", "property": "electric field gradients and quadrupole couplings", "method": {"name": "r²SCAN", "program": "dft", "known_error": "In our tests on 74 crystals, 83 quadrupole couplings of various elements lay typically 10% from the measured ones, and within 25% four times in five, though small ones can be far off."}, "notes": ["The gradients are for atoms at rest. Vzz is the tensor's principal value of largest size. A coupling is the size of eQVzz/h, for the isotope's tabulated quadrupole moment Q (Stone, IAEA, INDC(NDS)-0833, 2021).", "Spin–orbit coupling is left out, which can move the gradients at and beside Pb. In our tests it moved some heavy elements' by next to nothing, and Bi's in Bi₂Se₃ by over half.", "We haven't compared a gradient at Pb with measurement, so the known error doesn't cover it.", "The remaining notes are on the crystal's structure and ground state.", "The gap of a halide in r²SCAN is typically 25 to 35% too narrow, by our tests."], "structure": {"cell": {"a": 5.888, "c": 5.86}, "sites": [["Rb", "1a", 0, 0, 0], ["Na", "1d", "1/3", "2/3", 0.5], ["Pb", "1f", "2/3", "1/3", 0.5], ["F", "6l", 0.3877, 0.0281, 0.6979]], "relaxed_in": "r²SCAN", "starting_structure": "a calculated one from the Alexandria database"}, "values": {"sites": {"Rb": {"Vzz_1e21_V_per_m2": -1.62, "asymmetry": 0.0, "isotope": "87Rb", "quadrupole_coupling_size_MHz": 5.22, "highest_NQR_line_MHz": 2.61}, "Na": {"Vzz_1e21_V_per_m2": 0.42, "asymmetry": 0.0, "Vzz_axis": "along c", "isotope": "23Na", "quadrupole_coupling_size_MHz": 1.05, "highest_NQR_line_MHz": 0.526}, "Pb": {"Vzz_1e21_V_per_m2": 4.92, "asymmetry": 0.0}, "F": {"Vzz_1e21_V_per_m2": 13.0, "asymmetry": 0.06}}}, "ground_state": {"method": "r²SCAN", "program": "dft", "energy_above_hull_meV_per_atom": 20, "magnetic_order": "none"}, "run_times": {"this_property": ["r²SCAN single point with electric field gradients (9 atoms, 7×7×7 k-mesh): 26 s on 4 vCPUs (Intel Xeon)."]}}